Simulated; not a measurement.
{"step": "MoO(NH)(OH)* + H* → MoO(NH)* + H2O*", "face": "β-Mo₂N(001)", "about": "Part of a network of reactions for the thermal atomic layer deposition of Mo2N on itself. The slab was cut from the crystal at rev-vdW-DF2's lattice (a = 4.244, c = 7.987 Å), and is 10.3 Å thick, with its lowest 67% of atoms held and Mo and N outermost. In rev-vdW-DF2 it had the lowest surface energy of 12 endings with the film's own formula, of 8 low-index faces that aren't polar, each in its smallest cell. In rev-vdW-DF2's tests of this slab with Cl, CO and an adatom, a finer k-mesh than the energies' moved an energy of adsorption by up to 0.03 eV (1.3%), a wider cell (where the site was the same) by 0.01 eV (0.4%), and more held layers by 0.01 eV (0.6%), where the percentages are of those energies' mean size. In rev-vdW-DF2 3.5% of the bulk crystal's phonon modes are imaginary, down to 125i cm⁻¹, so it may distort, though this slab didn't. By that functional's static energies this ending would take up more N wherever the film is stable, so a lone fragment here binds to a face that would probably be partly covered. Vibrations are taken on a rigid slab, so by the reduced mass the stretch of a bond to one of its N, other than H's, can be a quarter or more too low. The film is taken to be this form of the crystal, though it may grow in another, or be amorphous.", "method": "Plane-wave PAW DFT in our DFT code. rev-vdW-DF2 made the structures and vibrations, from starts that learned potentials proposed, and r²SCAN+rVV10, optB88-vdW and RPBE are single points on those structures. optB88-vdW is close kin to rev-vdW-DF2, so their agreement shows little, and RPBE has no dispersion, so it binds large fragments too weakly. A star marks what is adsorbed. Each fragment is alone in its cell on a clean face, where a film that grows is crowded and rough. Energies are electronic, with no zero-point energy unless they say so. The slab is Mo72N36, with its lowest 72 atoms held, in a cell of 1.08 nm² by 27.5 Å, with a dipole correction. Its k-mesh is 2×2 shifted for structures and 3×3 shifted for energies, which are extrapolated from a Gaussian smearing of 0.2 eV. Each energy had a search for lower electronic states. rev-vdW-DF2's also tested for a magnet, and the other methods have spin only where it found one. Wavenumbers are with the slab held still, so by the reduced mass the stretch of a bond to one of its atoms is too low, by up to about half where that atom is much the lighter. Reactants and products are each at their lowest found, and apart, from runs that aren't among those timed here. Atoms count as bonded within 1.22 times the sum of their covalent radii plus 0.1 Å, and hollows of different stacking aren't told apart.", "search": "The learned potential PET-MAD began 36 scans and 80 guesses with the bonds half made, and refined the lowest, which it also tried at 24 other places. Another learned potential climbed from 32 copies of the lowest tops. DFT tried 1 of the lowest paths, and a lower one may exist. Moves between sites and conformers are taken to be faster than the step. One calculator jumped between all these structures, which is the likely cause of any warning on its trajectory's energy.", "known_errors": ["Against 15 barriers of small molecules on Ru, Rh, Ir and NiAl, derived from measurements (three are those of functionals that match molecular beams, one of them RPBE), the mean absolute error was 0.41 eV (46% of the mean size) in rev-vdW-DF2, 0.50 (55%) in r²SCAN+rVV10, 0.35 (39%) in optB88-vdW and 0.16 (18%) in RPBE. On average rev-vdW-DF2 put the 7 from the gas 0.56 eV (77%) too low, the 5 splittings on the surface 0.29 eV (31%) too low and the 3 recombinations 0.28 eV (22%) too high. In rev-vdW-DF2, 29 differences between them of over 0.2 eV (0.87 on average) were 58% off, and 86% had the right sign. So rev-vdW-DF2 missed our pass mark (0.2 eV and 25%, with differences under 50% off and 85% right in sign). RPBE met it. Trends between faces are barely tested. No measured case had a halogen, a precursor or a large ligand, or was on Mo or a silicide.", "In all 26 whole reactions that were checked against tabulated enthalpies (of metal halides, carbonyls and RuO₄), all four methods put the way from the gaseous precursor to the film too far uphill, by a mean 1.6 to 1.9 eV a molecule (47% to 57% of the mean size). Their spread doesn't show this error, and how it's shared among the steps is unknown.", "A random 162 steps were searched again on PET-MAD alone, about three times as hard and from another seed. In rev-vdW-DF2 its top was over 0.1 eV lower (about 14% of a typical barrier) in 24, and that much higher in 11. Only 10 of the lower ones were converged saddles that lead to the products, and those were at most 0.5 eV lower.", "As a test of the program alone, VASP made r²SCAN+rVV10 single points on the same structures for 1099 steps of smaller fragments without spin. Its barriers differed from our DFT code's by a mean 0.004 eV (0.6% of their mean size), and by at most 0.03."], "outcome": "The top is a saddle that was converged on DFT's forces, with a negative curvature along its mode. DFT relaxations from its two sides gave the structures before and after it. Those could stop at 0.05 eV/Å, so either may be a shelf and no true minimum.", "top_above_the_reactants_eV": {"rev-vdW-DF2": 1.32, "r²SCAN+rVV10": 1.35, "optB88-vdW": 1.34, "RPBE": 1.31, "range": "0.04 eV, 3% of their mean size (0.03 eV without RPBE)"}, "reaction_energy_eV": {"rev-vdW-DF2": 0.62, "r²SCAN+rVV10": 0.62, "optB88-vdW": 0.62, "RPBE": 0.47, "range": "0.15 eV, 26% of their mean size (0.00 eV without RPBE)", "signs": "agree"}, "rates": {"about": "By transition-state theory, at kT/h over the highest in free energy of the top and the two sides, with no tunnelling, diffusion or count of equivalent paths. Where two fragments meet, a constant is per site, and is to be multiplied by both coverages. The adsorbate's atoms vibrate harmonically on a rigid slab, with imaginary modes and those under 50 cm⁻¹ raised to that, which understates the entropy of what is loosely bound.", "°C": [200, 300, 400], "forward": {"rev-vdW-DF2_zero_point_change_to_the_top_eV": -0.06, "rev-vdW-DF2_prefactor_over_the_top_at_300_°C_per_s": "1.7e+13", "log10_rate_constant_per_s": {"rev-vdW-DF2": [-0.3, 2.1, 3.8], "r²SCAN+rVV10": [-0.6, 1.9, 3.6], "optB88-vdW": [-0.5, 2.0, 3.7], "RPBE": [-0.1, 2.3, 4.0], "range": [0.5, 0.4, 0.4], "range_without_RPBE": [0.3, 0.2, 0.2]}}, "backward": {"rev-vdW-DF2_zero_point_change_to_the_top_eV": -0.22, "rev-vdW-DF2_prefactor_over_the_top_at_300_°C_per_s": "1.9e+12", "log10_rate_constant_per_s": {"rev-vdW-DF2": [7.1, 8.0, 8.7], "r²SCAN+rVV10": [6.8, 7.8, 8.5], "optB88-vdW": [6.9, 7.8, 8.5], "RPBE": [5.6, 6.8, 7.7], "range": [1.5, 1.2, 1.0], "range_without_RPBE": [0.3, 0.2, 0.2]}}}, "in_rev-vdW-DF2": {"apart": {"MoO(NH)(OH)*": "Mo to 4 Mo; N to 1 Mo; O to 1 Mo (×2)", "H*": "H to 4 Mo", "MoO(NH)*": "Mo to 4 Mo; N to 1 Mo; O to 1 Mo", "H2O*": "O to 1 Mo"}, "along_the_path": {"before": {"eV_against_the_top_on_the_structures_mesh": -1.07, "parting_Mo1–O4_Å": 2.07, "forming_O4–H7_Å": 2.86, "bonded": "Mo to 4 Mo; N to 1 Mo; O to 1 Mo (×2); H to 2 Mo"}, "top": {"eV_against_the_top_on_the_structures_mesh": 0.0, "parting_Mo1–O4_Å": 3.39, "forming_O4–H7_Å": 1.34, "bonded": "Mo to 4 Mo; N to 1 Mo; O to 1 Mo (×2)"}, "after": {"eV_against_the_top_on_the_structures_mesh": -0.43, "parting_Mo1–O4_Å": 3.06, "forming_O4–H7_Å": 0.99, "bonded": "Mo to 4 Mo; N to 1 Mo; O to 1 Mo (×2)"}}, "at_the_top": {"bonds_to_the_slab_Å": {"Mo1–Mo(s)": [2.56, 2.74, 2.74, 2.76], "N2–Mo(s)": [2.09], "O4–Mo(s)": [2.17], "O6–Mo(s)": [2.03]}, "own_bonds_Å": {"Mo1–N2": 1.9, "N2–H3": 1.02, "O4–H5": 0.98, "Mo1–O6": 1.86}, "bader_charge_e": -1.33, "bader_charges_e": {"Mo1": 1.0, "N2": -1.2, "H3": 0.36, "O4": -1.1, "H5": 0.54, "O6": -1.01, "H7": 0.08}, "work_function_eV": {"clean": 4.15, "with_it": 4.17}, "d_band_centre_of_the_bonded_atoms_when_clean_eV": -0.3, "largest_move_of_a_slab_atom_Å": 0.13, "wavenumbers_cm-1": "1290i 118 126 143 187 196 214 242 372 380 389 412 541 555 668 694 723 734 914 3423 3560", "structure_Å": "Mo1 0.00 0.00 1.50; N2 1.40 1.24 1.84; H3 2.08 1.61 2.51; O4 2.40 -2.39 1.59; H5 1.79 -2.80 2.24; O6 -1.20 -1.40 1.77; H7 3.09 -3.33 0.92; Mo(s) -1.41 -1.59 -0.24; Mo(s) 1.59 1.42 -0.23; Mo(s) -1.36 1.34 -0.21; Mo(s) 1.55 -1.52 -0.21"}}, "run_times": ["a search for a fragment's poses with the learned potential PET-MAD (114 atoms): 1,010 s on 16 vCPUs (AMD EPYC).", "a search for a step's saddles with the learned potential PET-MAD (115 atoms): 3,591 s on 16 vCPUs (Intel Xeon).", "rev-vdW-DF2 search for a saddle and its ends in our DFT code, with the learned potential PET-MAD choosing the steps (115 atoms): 690 s on 16 vCPUs (AMD EPYC).", "rev-vdW-DF2 relaxation of a slab in our DFT code (108 atoms): 56 s on 16 vCPUs (AMD EPYC).", "rev-vdW-DF2 single point on a slab in our DFT code, with a search for lower electronic states, 3 runs (108 to 115 atoms): 31 to 1,487 s each on 16 vCPUs (AMD EPYC, Intel Xeon).", "r²SCAN+rVV10 single point on a slab in our DFT code, with a search for lower electronic states, 2 runs (108 to 115 atoms): 180 to 227 s each on 16 vCPUs (AMD EPYC).", "optB88-vdW single point on a slab in our DFT code, with a search for lower electronic states, 2 runs (108 to 115 atoms): 95 to 120 s each on 16 vCPUs (Intel Xeon).", "RPBE single point on a slab in our DFT code, with a search for lower electronic states, 2 runs (108 to 115 atoms): 122 to 247 s each on 16 vCPUs (Intel Xeon).", "searches for saddles and their ends with a learned potential, and not DFT (115 atoms): 19 s on one shared H100.", "rev-vdW-DF2 force constants of an adsorbate by finite differences in our DFT code, 2 runs (115 atoms): 442 to 944 s each on 16 vCPUs (AMD EPYC, Intel Xeon)."]}